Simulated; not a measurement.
{"material": "amorphous Sc₀.₆Zr₀.₄O₁.₇ on 4H-SiC", "family": "amorphous insulators on GaN and silicon carbide", "design": {"channel": "4H-SiC", "host": "Sc", "guest": "Zr", "share": 0.4, "nitrogen": 0}, "what": "one periodic stack of amorphous Sc₀.₆Zr₀.₄O₁.₇ and 4H-SiC(0001), with two interfaces", "formula": "Sc22Zr15C120H24O75Si120", "method": "Quenched from the melt with the learned potential PET-MAD, and partly relaxed in r²SCAN with the channel's inner planes held. The barriers use this stack's line-up, HSE06 edges for the channel, and dielectric-dependent PBE0 edges for the vibrating glass. The channel is two mirrored halves, whose backs are capped with hydrogen and face each other across a gap.", "check_against_measurements": {"summary": "Barriers for holes were compared with 18 photoemission values from three groups, mostly of simple oxides on GaN. A change of insulator within one group's values was 0.63 eV off, against 1.03 eV for predicting no change, but among the metal oxides alone it was hardly better than predicting no change. Barriers for electrons failed the same check (1.6 eV off, no better than no change), and oxynitrides, the interface's own dipole and the other properties are unchecked.", "properties": {"barrier for holes": {"bar": "missed, with an error in a change of 0.63 eV, where 0.5 was allowed and predicting no change gives 1.03", "least_change_taken_as_resolved": "0.65 eV"}}, "failed": {"barrier for electrons": "an error in a change of 1.63 eV, against a bar of 0.50 and 1.60 for predicting no change"}}, "known_limit": "Against 12 measured cases on GaN and SiC, ten of this method's conduction edges were within about 0.8 eV, as often high as low. MgO's was about 3 eV too low, and that of an oxide of Al and Ti 1.5 eV too high. So a change in the barrier for electrons between insulators was no better than predicting none.", "caveats": ["By our own rule, a cell is partly crystallised if its cations' strongest Bragg peak is over half a perfect crystal's. Glassy ones have 0.15 to 0.4 of it, and some lie between.", "The hybrid's gaps of these glasses can miss those of real films by about 2 eV either way. Silica's is 9.9 eV against a measured 8.9 (Afanas'ev and Stesmans, 2000), and MgO's barriers on GaN are 2.3 eV for holes and 0.1 for electrons, against a measured 1.2 and 2.8 (Supardan and colleagues, 2019)."], "quench_ps": 13.8, "partly_crystallised": false, "strongest_bragg_peak_of_the_cations": 0.428, "barriers_ev": {"electrons": 0.251, "holes": 2.247}, "r2scan_gap_at_one_k_point_ev": 2.788, "largest_force_left_ev_angstrom": 0.054, "structure_from_learned_potential": {"lattice_angstrom": [[9.228, 5.328, 0.0], [-9.228, 5.328, 0.0], [0.0, 0.0, 43.721]], "sites_fractional": [["Si", 0.0037, 0.5091, 0.6275], ["Si", 0.1698, 0.8413, 0.6265], ["Si", 0.0066, 0.0086, 0.6282], ["Si", 0.1686, 0.3406, 0.6263], ["Si", 0.3375, 0.6699, 0.6264], ["Si", 0.3414, 0.1727, 0.6272], ["Si", 0.5025, 0.5031, 0.6272], ["Si", 0.6698, 0.8362, 0.6269], ["Si", 0.5052, 0.0056, 0.6275], ["Si", 0.6747, 0.3402, 0.6253], ["Si", 0.8351, 0.6716, 0.6274], ["Si", 0.8341, 0.168, 0.6279], ["C", 0.1707, 0.6731, 0.6129], ["C", 0.3377, 0.0048, 0.6127], ["C", 0.1731, 0.1735, 0.6133], ["C", 0.3359, 0.5039, 0.612], ["C", 0.5025, 0.8377, 0.6128], ["C", 0.5051, 0.3376, 0.6125], ["C", 0.6683, 0.6691, 0.6126], ["C", 0.8385, 0.0043, 0.613], ["C", 0.6703, 0.17, 0.6124], ["C", 0.8388, 0.5069, 0.6119], ["C", 0.0028, 0.84, 0.6133], ["C", 0.9998, 0.3381, 0.6135], ["Si", 0.1672, 0.6676, 0.5694], ["Si", 0.3341, 0.0007, 0.5693], ["Si", 0.1678, 0.1676, 0.5696], ["Si", 0.3339, 0.5007, 0.5691], ["Si", 0.5003, 0.8341, 0.5695], ["Si", 0.5005, 0.3339, 0.5692], ["Si", 0.6668, 0.6669, 0.5695], ["Si", 0.8346, 0.0007, 0.5697], ["Si", 0.6673, 0.1667, 0.5692], ["Si", 0.8344, 0.5011, 0.5691], ["Si", 0.0001, 0.8345, 0.5696], ["Si", 0.9994, 0.334, 0.5697], ["C", 0.1667, 0.5, 0.5549], ["C", 0.3333, 0.8333, 0.5549], ["C", 0.1667, 1.0, 0.5549], ["C", 0.3333, 0.3333, 0.5549], ["C", 0.5, 0.6667, 0.5549], ["C", 0.5, 0.1667, 0.5549], ["C", 0.6667, 0.5, 0.5549], ["C", 0.8333, 0.8333, 0.5549], ["C", 0.6667, 1.0, 0.5549], ["C", 0.8333, 0.3333, 0.5549], ["C", 0.0, 0.6667, 0.5549], ["C", 0.0, 0.1667, 0.5549], ["Si", 0.1667, 0.5, 0.5116], ["Si", 0.3333, 0.8333, 0.5116], ["Si", 0.1667, 1.0, 0.5116], ["Si", 0.3333, 0.3333, 0.5116], ["Si", 0.5, 0.6667, 0.5116], ["Si", 0.5, 0.1667, 0.5116], ["Si", 0.6667, 0.5, 0.5116], ["Si", 0.8333, 0.8333, 0.5116], ["Si", 0.6667, 1.0, 0.5116], ["Si", 0.8333, 0.3333, 0.5116], ["Si", 0.0, 0.6667, 0.5116], ["Si", 0.0, 0.1667, 0.5116], ["C", 0.1667, 0.6667, 0.4972], ["C", 0.3333, 0.0, 0.4972], ["C", 0.1667, 0.1667, 0.4972], ["C", 0.3333, 0.5, 0.4972], ["C", 0.5, 0.8333, 0.4972], ["C", 0.5, 0.3333, 0.4972], ["C", 0.6667, 0.6667, 0.4972], ["C", 0.8333, 0.0, 0.4972], ["C", 0.6667, 0.1667, 0.4972], ["C", 0.8333, 0.5, 0.4972], ["C", 0.0, 0.8333, 0.4972], ["C", 0.0, 0.3333, 0.4972], ["Si", 0.1667, 0.6667, 0.454], ["Si", 0.3333, 0.0, 0.454], ["Si", 0.1667, 0.1667, 0.454], ["Si", 0.3333, 0.5, 0.454], ["Si", 0.5, 0.8333, 0.454], ["Si", 0.5, 0.3333, 0.454], ["Si", 0.6667, 0.6667, 0.454], ["Si", 0.8333, 0.0, 0.454], ["Si", 0.6667, 0.1667, 0.454], ["Si", 0.8333, 0.5, 0.454], ["Si", 0.0, 0.8333, 0.454], ["Si", 0.0, 0.3333, 0.454], ["C", 1.0, 0.5, 0.4398], ["C", 0.1667, 0.8333, 0.4398], ["C", 0.0, 0.0, 0.4398], ["C", 0.1667, 0.3333, 0.4398], ["C", 0.3333, 0.6667, 0.4398], ["C", 0.3333, 0.1667, 0.4398], ["C", 0.5, 0.5, 0.4398], ["C", 0.6667, 0.8333, 0.4398], ["C", 0.5, 1.0, 0.4398], ["C", 0.6667, 0.3333, 0.4398], ["C", 0.8333, 0.6667, 0.4398], ["C", 0.8333, 0.1667, 0.4398], ["Si", 1.0, 0.5, 0.3964], ["Si", 0.1667, 0.8333, 0.3964], ["Si", 0.0, 0.0, 0.3964], ["Si", 0.1667, 0.3333, 0.3964], ["Si", 0.3333, 0.6667, 0.3964], ["Si", 0.3333, 0.1667, 0.3964], ["Si", 0.5, 0.5, 0.3964], ["Si", 0.6667, 0.8333, 0.3964], ["Si", 0.5, 1.0, 0.3964], ["Si", 0.6667, 0.3333, 0.3964], ["Si", 0.8333, 0.6667, 0.3964], ["Si", 0.8333, 0.1667, 0.3964], ["C", 0.1667, 0.6667, 0.382], ["C", 0.3333, 0.0, 0.382], ["C", 0.1667, 0.1667, 0.382], ["C", 0.3333, 0.5, 0.382], ["C", 0.5, 0.8333, 0.382], ["C", 0.5, 0.3333, 0.382], ["C", 0.6667, 0.6667, 0.382], ["C", 0.8333, 0.0, 0.382], ["C", 0.6667, 0.1667, 0.382], ["C", 0.8333, 0.5, 0.382], ["C", 0.0, 0.8333, 0.382], ["C", 0.0, 0.3333, 0.382], ["H", 0.1667, 0.6667, 0.3575], ["H", 0.3333, 0.0, 0.3575], ["H", 0.1667, 0.1667, 0.3575], ["H", 0.3333, 0.5, 0.3575], ["H", 0.5, 0.8333, 0.3575], ["H", 0.5, 0.3333, 0.3575], ["H", 0.6667, 0.6667, 0.3575], ["H", 0.8333, 0.0, 0.3575], ["H", 0.6667, 0.1667, 0.3575], ["H", 0.8333, 0.5, 0.3575], ["H", 0.0, 0.8333, 0.3575], ["H", 0.0, 0.3333, 0.3575], ["Si", 0.9978, 0.4998, 0.0007], ["Si", 0.166, 0.8336, 0.9998], ["Si", 0.9984, 0.9987, 0.9993], ["Si", 0.165, 0.3328, 0.9995], ["Si", 0.3325, 0.6651, 0.9989], ["Si", 0.3321, 0.1653, 0.9988], ["Si", 0.4946, 0.4983, 0.001], ["Si", 0.6661, 0.8355, 0.0], ["Si", 0.498, 0.0001, 0.9998], ["Si", 0.6645, 0.3348, 0.999], ["Si", 0.8303, 0.6655, 0.0005], ["Si", 0.8322, 0.1671, 0.0007], ["C", 0.1665, 0.667, 0.0138], ["C", 0.3321, 1.0, 0.0138], ["C", 0.1662, 0.1663, 0.0137], ["C", 0.3296, 0.4992, 0.0147], ["C", 0.4984, 0.8334, 0.0138], ["C", 0.4972, 0.3321, 0.0142], ["C", 0.664, 0.667, 0.0139], ["C", 0.8326, 0.0002, 0.0145], ["C", 0.6646, 0.1671, 0.0139], ["C", 0.8312, 0.4998, 0.0145], ["C", 0.9985, 0.8321, 0.0141], ["C", 0.999, 0.3333, 0.0143], ["Si", 0.1669, 0.6669, 0.0573], ["Si", 0.3331, 0.0002, 0.0573], ["Si", 0.1669, 0.1668, 0.0571], ["Si", 0.3324, 0.4997, 0.0576], ["Si", 0.4996, 0.8333, 0.0573], ["Si", 0.4993, 0.3328, 0.0574], ["Si", 0.6663, 0.6669, 0.0575], ["Si", 0.8333, 0.0, 0.0576], ["Si", 0.666, 0.1667, 0.0574], ["Si", 0.8328, 0.4998, 0.0576], ["Si", 0.9999, 0.8331, 0.0574], ["Si", 1.0, 0.3333, 0.0576], ["C", 0.1667, 0.5, 0.0719], ["C", 0.3333, 0.8333, 0.0719], ["C", 0.1667, 1.0, 0.0719], ["C", 0.3333, 0.3333, 0.0719], ["C", 0.5, 0.6667, 0.0719], ["C", 0.5, 0.1667, 0.0719], ["C", 0.6667, 0.5, 0.0719], ["C", 0.8333, 0.8333, 0.0719], ["C", 0.6667, 1.0, 0.0719], ["C", 0.8333, 0.3333, 0.0719], ["C", 0.0, 0.6667, 0.0719], ["C", 0.0, 0.1667, 0.0719], ["Si", 0.1667, 0.5, 0.1152], ["Si", 0.3333, 0.8333, 0.1152], ["Si", 0.1667, 1.0, 0.1152], ["Si", 0.3333, 0.3333, 0.1152], ["Si", 0.5, 0.6667, 0.1152], ["Si", 0.5, 0.1667, 0.1152], ["Si", 0.6667, 0.5, 0.1152], ["Si", 0.8333, 0.8333, 0.1152], ["Si", 0.6667, 1.0, 0.1152], ["Si", 0.8333, 0.3333, 0.1152], ["Si", 0.0, 0.6667, 0.1152], ["Si", 0.0, 0.1667, 0.1152], ["C", 0.1667, 0.6667, 0.1296], ["C", 0.3333, 0.0, 0.1296], ["C", 0.1667, 0.1667, 0.1296], ["C", 0.3333, 0.5, 0.1296], ["C", 0.5, 0.8333, 0.1296], ["C", 0.5, 0.3333, 0.1296], ["C", 0.6667, 0.6667, 0.1296], ["C", 0.8333, 0.0, 0.1296], ["C", 0.6667, 0.1667, 0.1296], ["C", 0.8333, 0.5, 0.1296], ["C", 0.0, 0.8333, 0.1296], ["C", 0.0, 0.3333, 0.1296], ["Si", 0.1667, 0.6667, 0.1728], ["Si", 0.3333, 0.0, 0.1728], ["Si", 0.1667, 0.1667, 0.1728], ["Si", 0.3333, 0.5, 0.1728], ["Si", 0.5, 0.8333, 0.1728], ["Si", 0.5, 0.3333, 0.1728], ["Si", 0.6667, 0.6667, 0.1728], ["Si", 0.8333, 0.0, 0.1728], ["Si", 0.6667, 0.1667, 0.1728], ["Si", 0.8333, 0.5, 0.1728], ["Si", 0.0, 0.8333, 0.1728], ["Si", 0.0, 0.3333, 0.1728], ["C", 1.0, 0.5, 0.187], ["C", 0.1667, 0.8333, 0.187], ["C", 0.0, 0.0, 0.187], ["C", 0.1667, 0.3333, 0.187], ["C", 0.3333, 0.6667, 0.187], ["C", 0.3333, 0.1667, 0.187], ["C", 0.5, 0.5, 0.187], ["C", 0.6667, 0.8333, 0.187], ["C", 0.5, 1.0, 0.187], ["C", 0.6667, 0.3333, 0.187], ["C", 0.8333, 0.6667, 0.187], ["C", 0.8333, 0.1667, 0.187], ["Si", 1.0, 0.5, 0.2304], ["Si", 0.1667, 0.8333, 0.2304], ["Si", 0.0, 0.0, 0.2304], ["Si", 0.1667, 0.3333, 0.2304], ["Si", 0.3333, 0.6667, 0.2304], ["Si", 0.3333, 0.1667, 0.2304], ["Si", 0.5, 0.5, 0.2304], ["Si", 0.6667, 0.8333, 0.2304], ["Si", 0.5, 1.0, 0.2304], ["Si", 0.6667, 0.3333, 0.2304], ["Si", 0.8333, 0.6667, 0.2304], ["Si", 0.8333, 0.1667, 0.2304], ["C", 0.1667, 0.6667, 0.2448], ["C", 0.3333, 0.0, 0.2448], ["C", 0.1667, 0.1667, 0.2448], ["C", 0.3333, 0.5, 0.2448], ["C", 0.5, 0.8333, 0.2448], ["C", 0.5, 0.3333, 0.2448], ["C", 0.6667, 0.6667, 0.2448], ["C", 0.8333, 0.0, 0.2448], ["C", 0.6667, 0.1667, 0.2448], ["C", 0.8333, 0.5, 0.2448], ["C", 0.0, 0.8333, 0.2448], ["C", 0.0, 0.3333, 0.2448], ["H", 0.1667, 0.6667, 0.2693], ["H", 0.3333, 0.0, 0.2693], ["H", 0.1667, 0.1667, 0.2693], ["H", 0.3333, 0.5, 0.2693], ["H", 0.5, 0.8333, 0.2693], ["H", 0.5, 0.3333, 0.2693], ["H", 0.6667, 0.6667, 0.2693], ["H", 0.8333, 0.0, 0.2693], ["H", 0.6667, 0.1667, 0.2693], ["H", 0.8333, 0.5, 0.2693], ["H", 0.0, 0.8333, 0.2693], ["H", 0.0, 0.3333, 0.2693], ["Zr", 0.3373, 0.5136, 0.9297], ["Zr", 0.4137, 0.0107, 0.7559], ["O", 0.6878, 0.3465, 0.6629], ["O", 0.0916, 0.6501, 0.7846], ["Zr", 0.6288, 0.1845, 0.8732], ["O", 0.4877, 0.491, 0.6642], ["O", 0.6784, 0.0364, 0.8509], ["O", 0.0461, 0.6878, 0.8455], ["Sc", 0.9539, 0.3378, 0.9293], ["Zr", 0.1918, 0.6954, 0.6918], ["Zr", 0.749, 0.7054, 0.8162], ["O", 0.0242, 0.929, 0.7276], ["Zr", 0.8034, 0.8512, 0.7448], ["Sc", 0.6451, 0.501, 0.7512], ["Sc", 0.4523, 0.6594, 0.7528], ["O", 0.4953, 0.9731, 0.9025], ["O", 0.9884, 0.3244, 0.7283], ["O", 0.3937, 0.8494, 0.8367], ["Zr", 0.5394, 0.2028, 0.6941], ["O", 0.9466, 0.5061, 0.9046], ["O", 0.4982, 0.3143, 0.7725], ["O", 0.6709, 0.8466, 0.962], ["O", 0.9023, 0.7579, 0.9077], ["O", 0.1748, 0.7778, 0.9039], ["Sc", 0.002, 0.1981, 0.6937], ["O", 0.5877, 0.7464, 0.8368], ["O", 0.188, 0.9841, 0.8414], ["O", 0.4284, 0.8309, 0.7727], ["O", 0.9739, 0.1416, 0.9052], ["O", 0.4971, 0.9974, 0.9616], ["O", 0.6566, 0.3397, 0.9621], ["O", 0.2596, 0.4617, 0.7762], ["Sc", 0.4888, 0.5505, 0.8649], ["O", 0.1624, 0.3494, 0.6638], ["O", 0.3111, 0.3751, 0.8524], ["O", 0.8429, 0.0402, 0.7218], ["O", 0.8299, 0.1565, 0.6657], ["O", 0.4827, 0.4936, 0.9636], ["O", 0.9914, 0.5004, 0.9631], ["Sc", 0.89, 0.1693, 0.7622], ["O", 0.2446, 0.8665, 0.722], ["Zr", 0.1603, 0.3419, 0.8189], ["Sc", 0.9459, 0.498, 0.8189], ["Sc", 0.8679, 0.0331, 0.8688], ["O", 0.0601, 0.1538, 0.7704], ["O", 0.8893, 0.8642, 0.8472], ["O", 0.0115, 0.1482, 0.8347], ["Zr", 0.2929, 0.2795, 0.757], ["O", 0.519, 0.0213, 0.6654], ["O", 0.329, 0.6588, 0.6645], ["O", 0.6949, 0.8855, 0.9016], ["Zr", 0.9957, 0.6663, 0.934], ["O", 0.3343, 0.1592, 0.9605], ["O", 0.5745, 0.0731, 0.7232], ["Sc", 0.7307, 0.7379, 0.9292], ["O", 0.187, 0.0312, 0.9028], ["O", 0.2222, 0.9489, 0.78], ["O", 0.2668, 0.2285, 0.803], ["Sc", 0.0778, 0.0268, 0.8075], ["O", 0.5662, 0.5626, 0.9088], ["Sc", 0.338, 0.4683, 0.6918], ["Zr", 0.5811, 0.9351, 0.8074], ["O", 0.6316, 0.673, 0.7758], ["O", 0.1097, 0.4792, 0.841], ["O", 0.4436, 0.4729, 0.7333], ["O", 0.7591, 0.2026, 0.908], ["O", 0.7744, 0.5196, 0.7935], ["O", 0.7591, 0.3347, 0.8406], ["Zr", 0.6665, 0.0145, 0.934], ["O", 0.5655, 0.1068, 0.7921], ["O", 0.8351, 0.667, 0.6642], ["O", 0.1687, 0.8331, 0.9619], ["O", 0.9984, 0.9984, 0.9624], ["O", 0.2739, 0.5977, 0.7223], ["O", 0.3556, 0.1659, 0.6653], ["Sc", 0.2157, 0.8268, 0.8176], ["O", 0.8285, 0.1673, 0.9629], ["O", 0.0224, 0.6017, 0.7235], ["O", 0.0303, 0.0313, 0.6661], ["Sc", 0.3147, 0.1912, 0.872], ["O", 0.1457, 0.4489, 0.9104], ["Zr", 0.1799, 0.0237, 0.6974], ["O", 0.6664, 0.8411, 0.6634], ["Sc", 0.1276, 0.1492, 0.9324], ["O", 0.9697, 0.3547, 0.7891], ["O", 0.6056, 0.7945, 0.7249], ["O", 0.0114, 0.5347, 0.6656], ["Sc", 0.5116, 0.8386, 0.8727], ["O", 0.1612, 0.3322, 0.9615], ["Sc", 0.658, 0.9661, 0.6941], ["Zr", 0.099, 0.4989, 0.7546], ["O", 0.1966, 0.2343, 0.7125], ["O", 0.8293, 0.6659, 0.9626], ["Sc", 0.1434, 0.5891, 0.8805], ["O", 0.4853, 0.2073, 0.9025], ["O", 0.7534, 0.9669, 0.7821], ["O", 0.4732, 0.1937, 0.8459], ["O", 0.3656, 0.1442, 0.7267], ["Sc", 0.0524, 0.8478, 0.8739], ["Sc", 0.5069, 0.3459, 0.9356], ["Sc", 0.3251, 0.9779, 0.928], ["O", 0.3366, 0.6543, 0.9616], ["Sc", 0.8363, 0.5322, 0.6935], ["O", 0.9231, 0.8306, 0.785], ["Sc", 0.0444, 0.7753, 0.7525], ["Zr", 0.5936, 0.33, 0.8131], ["O", 0.6204, 0.5114, 0.8385], ["O", 0.8181, 0.6699, 0.7314], ["O", 0.3177, 0.3204, 0.9129], ["O", 0.1752, 0.8529, 0.6649], ["O", 0.6711, 0.3796, 0.7192], ["O", 0.3765, 0.642, 0.8883]]}, "structure_after_r2scan": {"lattice_angstrom": [[9.228, 5.328, 0.0], [-9.228, 5.328, 0.0], [0.0, 0.0, 43.721]], "sites_fractional": [["Si", 0.0017, 0.5056, 0.6273], ["Si", 0.1682, 0.8379, 0.6264], ["Si", 0.0048, 0.0054, 0.628], ["Si", 0.1672, 0.3378, 0.6264], ["Si", 0.3364, 0.668, 0.6265], ["Si", 0.3395, 0.1695, 0.627], ["Si", 0.501, 0.5005, 0.6271], ["Si", 0.6687, 0.8338, 0.6268], ["Si", 0.5041, 0.0032, 0.6271], ["Si", 0.6725, 0.3373, 0.6253], ["Si", 0.8335, 0.6688, 0.6274], ["Si", 0.8325, 0.1653, 0.6277], ["C", 0.1694, 0.6705, 0.6129], ["C", 0.3362, 0.002, 0.6127], ["C", 0.1716, 0.1712, 0.6133], ["C", 0.3348, 0.5018, 0.6122], ["C", 0.5015, 0.8355, 0.6128], ["C", 0.5034, 0.3352, 0.6125], ["C", 0.6671, 0.6669, 0.6127], ["C", 0.8371, 0.0019, 0.6129], ["C", 0.6691, 0.1682, 0.6123], ["C", 0.8369, 0.5041, 0.612], ["C", 0.0014, 0.8371, 0.6133], ["C", 0.9987, 0.3356, 0.6135], ["Si", 0.167, 0.6673, 0.5694], ["Si", 0.3339, 0.0002, 0.5693], ["Si", 0.1676, 0.1674, 0.5696], ["Si", 0.3337, 0.5003, 0.5692], ["Si", 0.5, 0.8336, 0.5695], ["Si", 0.5003, 0.3335, 0.5693], ["Si", 0.6666, 0.6664, 0.5695], ["Si", 0.8343, 0.0003, 0.5697], ["Si", 0.6672, 0.1665, 0.5692], ["Si", 0.834, 0.5007, 0.5691], ["Si", 0.9998, 0.834, 0.5696], ["Si", 0.9991, 0.3336, 0.5697], ["C", 0.1667, 0.5, 0.5549], ["C", 0.3333, 0.8333, 0.5549], ["C", 0.1667, 1.0, 0.5549], ["C", 0.3333, 0.3333, 0.5549], ["C", 0.5, 0.6667, 0.5549], ["C", 0.5, 0.1667, 0.5549], ["C", 0.6667, 0.5, 0.5549], ["C", 0.8333, 0.8333, 0.5549], ["C", 0.6667, 1.0, 0.5549], ["C", 0.8333, 0.3333, 0.5549], ["C", 0.0, 0.6667, 0.5549], ["C", 0.0, 0.1667, 0.5549], ["Si", 0.1667, 0.5, 0.5116], ["Si", 0.3333, 0.8333, 0.5116], ["Si", 0.1667, 1.0, 0.5116], ["Si", 0.3333, 0.3333, 0.5116], ["Si", 0.5, 0.6667, 0.5116], ["Si", 0.5, 0.1667, 0.5116], ["Si", 0.6667, 0.5, 0.5116], ["Si", 0.8333, 0.8333, 0.5116], ["Si", 0.6667, 1.0, 0.5116], ["Si", 0.8333, 0.3333, 0.5116], ["Si", 0.0, 0.6667, 0.5116], ["Si", 0.0, 0.1667, 0.5116], ["C", 0.1667, 0.6667, 0.4972], ["C", 0.3333, 0.0, 0.4972], ["C", 0.1667, 0.1667, 0.4972], ["C", 0.3333, 0.5, 0.4972], ["C", 0.5, 0.8333, 0.4972], ["C", 0.5, 0.3333, 0.4972], ["C", 0.6667, 0.6667, 0.4972], ["C", 0.8333, 0.0, 0.4972], ["C", 0.6667, 0.1667, 0.4972], ["C", 0.8333, 0.5, 0.4972], ["C", 0.0, 0.8333, 0.4972], ["C", 0.0, 0.3333, 0.4972], ["Si", 0.1667, 0.6667, 0.454], ["Si", 0.3333, 0.0, 0.454], ["Si", 0.1667, 0.1667, 0.454], ["Si", 0.3333, 0.5, 0.454], ["Si", 0.5, 0.8333, 0.454], ["Si", 0.5, 0.3333, 0.454], ["Si", 0.6667, 0.6667, 0.454], ["Si", 0.8333, 0.0, 0.454], ["Si", 0.6667, 0.1667, 0.454], ["Si", 0.8333, 0.5, 0.454], ["Si", 0.0, 0.8333, 0.454], ["Si", 0.0, 0.3333, 0.454], ["C", 1.0, 0.5, 0.4398], ["C", 0.1667, 0.8333, 0.4398], ["C", 0.0, 0.0, 0.4398], ["C", 0.1667, 0.3333, 0.4398], ["C", 0.3333, 0.6667, 0.4398], ["C", 0.3333, 0.1667, 0.4398], ["C", 0.5, 0.5, 0.4398], ["C", 0.6667, 0.8333, 0.4398], ["C", 0.5, 1.0, 0.4398], ["C", 0.6667, 0.3333, 0.4398], ["C", 0.8333, 0.6667, 0.4398], ["C", 0.8333, 0.1667, 0.4398], ["Si", 1.0, 0.5, 0.3964], ["Si", 0.1667, 0.8333, 0.3964], ["Si", 0.0, 0.0, 0.3964], ["Si", 0.1667, 0.3333, 0.3964], ["Si", 0.3333, 0.6667, 0.3964], ["Si", 0.3333, 0.1667, 0.3964], ["Si", 0.5, 0.5, 0.3964], ["Si", 0.6667, 0.8333, 0.3964], ["Si", 0.5, 1.0, 0.3964], ["Si", 0.6667, 0.3333, 0.3964], ["Si", 0.8333, 0.6667, 0.3964], ["Si", 0.8333, 0.1667, 0.3964], ["C", 0.1667, 0.6667, 0.382], ["C", 0.3333, 0.0, 0.382], ["C", 0.1667, 0.1667, 0.382], ["C", 0.3333, 0.5, 0.382], ["C", 0.5, 0.8333, 0.382], ["C", 0.5, 0.3333, 0.382], ["C", 0.6667, 0.6667, 0.382], ["C", 0.8333, 0.0, 0.382], ["C", 0.6667, 0.1667, 0.382], ["C", 0.8333, 0.5, 0.382], ["C", 0.0, 0.8333, 0.382], ["C", 0.0, 0.3333, 0.382], ["H", 0.1667, 0.6667, 0.3575], ["H", 0.3333, 0.0, 0.3575], ["H", 0.1667, 0.1667, 0.3575], ["H", 0.3333, 0.5, 0.3575], ["H", 0.5, 0.8333, 0.3575], ["H", 0.5, 0.3333, 0.3575], ["H", 0.6667, 0.6667, 0.3575], ["H", 0.8333, 0.0, 0.3575], ["H", 0.6667, 0.1667, 0.3575], ["H", 0.8333, 0.5, 0.3575], ["H", 0.0, 0.8333, 0.3575], ["H", 0.0, 0.3333, 0.3575], ["Si", 0.9967, 0.4975, 0.0009], ["Si", 0.1648, 0.8308, 0.9999], ["Si", 0.9972, 0.9959, 0.9995], ["Si", 0.1637, 0.3294, 0.9996], ["Si", 0.3308, 0.6615, 0.9988], ["Si", 0.3307, 0.162, 0.9988], ["Si", 0.4937, 0.4956, 0.0009], ["Si", 0.6651, 0.8324, 0.0001], ["Si", 0.4972, 0.9971, 0.9999], ["Si", 0.6638, 0.332, 0.9989], ["Si", 0.8296, 0.6631, 0.0006], ["Si", 0.8306, 0.1637, 0.0007], ["C", 0.1656, 0.6645, 0.0138], ["C", 0.3313, 0.9972, 0.0138], ["C", 0.1652, 0.1636, 0.0136], ["C", 0.3288, 0.4964, 0.0147], ["C", 0.4972, 0.8303, 0.0136], ["C", 0.4964, 0.3297, 0.014], ["C", 0.6631, 0.6643, 0.0138], ["C", 0.8315, 0.9977, 0.0144], ["C", 0.6638, 0.1647, 0.0139], ["C", 0.8303, 0.4973, 0.0146], ["C", 0.9978, 0.8299, 0.0142], ["C", 0.9978, 0.3307, 0.0141], ["Si", 0.1667, 0.6664, 0.0573], ["Si", 0.333, 0.9996, 0.0573], ["Si", 0.1668, 0.1663, 0.0571], ["Si", 0.3322, 0.4991, 0.0576], ["Si", 0.4993, 0.8326, 0.0572], ["Si", 0.499, 0.3323, 0.0573], ["Si", 0.666, 0.6664, 0.0575], ["Si", 0.833, 0.9996, 0.0575], ["Si", 0.666, 0.1664, 0.0573], ["Si", 0.8325, 0.4994, 0.0576], ["Si", 0.9998, 0.8327, 0.0574], ["Si", 0.9997, 0.3328, 0.0575], ["C", 0.1667, 0.5, 0.0719], ["C", 0.3333, 0.8333, 0.0719], ["C", 0.1667, 1.0, 0.0719], ["C", 0.3333, 0.3333, 0.0719], ["C", 0.5, 0.6667, 0.0719], ["C", 0.5, 0.1667, 0.0719], ["C", 0.6667, 0.5, 0.0719], ["C", 0.8333, 0.8333, 0.0719], ["C", 0.6667, 1.0, 0.0719], ["C", 0.8333, 0.3333, 0.0719], ["C", 0.0, 0.6667, 0.0719], ["C", 0.0, 0.1667, 0.0719], ["Si", 0.1667, 0.5, 0.1152], ["Si", 0.3333, 0.8333, 0.1152], ["Si", 0.1667, 1.0, 0.1152], ["Si", 0.3333, 0.3333, 0.1152], ["Si", 0.5, 0.6667, 0.1152], ["Si", 0.5, 0.1667, 0.1152], ["Si", 0.6667, 0.5, 0.1152], ["Si", 0.8333, 0.8333, 0.1152], ["Si", 0.6667, 1.0, 0.1152], ["Si", 0.8333, 0.3333, 0.1152], ["Si", 0.0, 0.6667, 0.1152], ["Si", 0.0, 0.1667, 0.1152], ["C", 0.1667, 0.6667, 0.1296], ["C", 0.3333, 0.0, 0.1296], ["C", 0.1667, 0.1667, 0.1296], ["C", 0.3333, 0.5, 0.1296], ["C", 0.5, 0.8333, 0.1296], ["C", 0.5, 0.3333, 0.1296], ["C", 0.6667, 0.6667, 0.1296], ["C", 0.8333, 0.0, 0.1296], ["C", 0.6667, 0.1667, 0.1296], ["C", 0.8333, 0.5, 0.1296], ["C", 0.0, 0.8333, 0.1296], ["C", 0.0, 0.3333, 0.1296], ["Si", 0.1667, 0.6667, 0.1728], ["Si", 0.3333, 0.0, 0.1728], ["Si", 0.1667, 0.1667, 0.1728], ["Si", 0.3333, 0.5, 0.1728], ["Si", 0.5, 0.8333, 0.1728], ["Si", 0.5, 0.3333, 0.1728], ["Si", 0.6667, 0.6667, 0.1728], ["Si", 0.8333, 0.0, 0.1728], ["Si", 0.6667, 0.1667, 0.1728], ["Si", 0.8333, 0.5, 0.1728], ["Si", 0.0, 0.8333, 0.1728], ["Si", 0.0, 0.3333, 0.1728], ["C", 1.0, 0.5, 0.187], ["C", 0.1667, 0.8333, 0.187], ["C", 0.0, 0.0, 0.187], ["C", 0.1667, 0.3333, 0.187], ["C", 0.3333, 0.6667, 0.187], ["C", 0.3333, 0.1667, 0.187], ["C", 0.5, 0.5, 0.187], ["C", 0.6667, 0.8333, 0.187], ["C", 0.5, 1.0, 0.187], ["C", 0.6667, 0.3333, 0.187], ["C", 0.8333, 0.6667, 0.187], ["C", 0.8333, 0.1667, 0.187], ["Si", 1.0, 0.5, 0.2304], ["Si", 0.1667, 0.8333, 0.2304], ["Si", 0.0, 0.0, 0.2304], ["Si", 0.1667, 0.3333, 0.2304], ["Si", 0.3333, 0.6667, 0.2304], ["Si", 0.3333, 0.1667, 0.2304], ["Si", 0.5, 0.5, 0.2304], ["Si", 0.6667, 0.8333, 0.2304], ["Si", 0.5, 1.0, 0.2304], ["Si", 0.6667, 0.3333, 0.2304], ["Si", 0.8333, 0.6667, 0.2304], ["Si", 0.8333, 0.1667, 0.2304], ["C", 0.1667, 0.6667, 0.2448], ["C", 0.3333, 0.0, 0.2448], ["C", 0.1667, 0.1667, 0.2448], ["C", 0.3333, 0.5, 0.2448], ["C", 0.5, 0.8333, 0.2448], ["C", 0.5, 0.3333, 0.2448], ["C", 0.6667, 0.6667, 0.2448], ["C", 0.8333, 0.0, 0.2448], ["C", 0.6667, 0.1667, 0.2448], ["C", 0.8333, 0.5, 0.2448], ["C", 0.0, 0.8333, 0.2448], ["C", 0.0, 0.3333, 0.2448], ["H", 0.1667, 0.6667, 0.2693], ["H", 0.3333, 0.0, 0.2693], ["H", 0.1667, 0.1667, 0.2693], ["H", 0.3333, 0.5, 0.2693], ["H", 0.5, 0.8333, 0.2693], ["H", 0.5, 0.3333, 0.2693], ["H", 0.6667, 0.6667, 0.2693], ["H", 0.8333, 0.0, 0.2693], ["H", 0.6667, 0.1667, 0.2693], ["H", 0.8333, 0.5, 0.2693], ["H", 0.0, 0.8333, 0.2693], ["H", 0.0, 0.3333, 0.2693], ["Zr", 0.3289, 0.5027, 0.9303], ["Zr", 0.4077, 0.0004, 0.7556], ["O", 0.6824, 0.3413, 0.6629], ["O", 0.0841, 0.6375, 0.7845], ["Zr", 0.6238, 0.1734, 0.8735], ["O", 0.4854, 0.4864, 0.6642], ["O", 0.6704, 0.0239, 0.8506], ["O", 0.042, 0.6748, 0.8458], ["Sc", 0.9457, 0.3357, 0.9302], ["Zr", 0.1861, 0.6858, 0.6917], ["Zr", 0.7399, 0.6911, 0.816], ["O", 0.0182, 0.917, 0.7271], ["Zr", 0.7971, 0.8397, 0.7445], ["Sc", 0.6389, 0.4878, 0.7515], ["Sc", 0.4461, 0.6489, 0.7529], ["O", 0.4919, 0.9645, 0.9024], ["O", 0.9794, 0.313, 0.7281], ["O", 0.3866, 0.8352, 0.8366], ["Zr", 0.5341, 0.194, 0.6937], ["O", 0.9413, 0.4996, 0.905], ["O", 0.4899, 0.301, 0.7726], ["O", 0.669, 0.8414, 0.9619], ["O", 0.8979, 0.7494, 0.9077], ["O", 0.172, 0.7687, 0.9038], ["Sc", 0.997, 0.1903, 0.6933], ["O", 0.5814, 0.7335, 0.8373], ["O", 0.1807, 0.9715, 0.8411], ["O", 0.421, 0.8192, 0.7729], ["O", 0.972, 0.1201, 0.9036], ["O", 0.4965, 0.9933, 0.9616], ["O", 0.6567, 0.3358, 0.9618], ["O", 0.2523, 0.4487, 0.7761], ["Sc", 0.4818, 0.5375, 0.8652], ["O", 0.1594, 0.3449, 0.664], ["O", 0.3042, 0.3612, 0.8522], ["O", 0.8384, 0.0297, 0.7214], ["O", 0.8273, 0.1521, 0.6655], ["O", 0.4816, 0.4899, 0.9633], ["O", 0.9906, 0.4981, 0.9633], ["Sc", 0.8829, 0.1569, 0.762], ["O", 0.2382, 0.8546, 0.7222], ["Zr", 0.1532, 0.3281, 0.8189], ["Sc", 0.9395, 0.4842, 0.8189], ["Sc", 0.8591, 0.0171, 0.8681], ["O", 0.0532, 0.1407, 0.7698], ["O", 0.8825, 0.8493, 0.8468], ["O", 0.0024, 0.1337, 0.8336], ["Zr", 0.2861, 0.2687, 0.7567], ["O", 0.5172, 0.0168, 0.6651], ["O", 0.3279, 0.6575, 0.6646], ["O", 0.687, 0.8729, 0.9016], ["Zr", 0.994, 0.6629, 0.9345], ["O", 0.3324, 0.1542, 0.9605], ["O", 0.5675, 0.0623, 0.723], ["Sc", 0.725, 0.7279, 0.9292], ["O", 0.1853, 0.0208, 0.9029], ["O", 0.2139, 0.9356, 0.7797], ["O", 0.2584, 0.2147, 0.8028], ["Sc", 0.0699, 0.0131, 0.807], ["O", 0.5646, 0.5512, 0.9084], ["Sc", 0.335, 0.4588, 0.6919], ["Zr", 0.5741, 0.9245, 0.8074], ["O", 0.6236, 0.6605, 0.7758], ["O", 0.1023, 0.4655, 0.8412], ["O", 0.4394, 0.4626, 0.7334], ["O", 0.7597, 0.1909, 0.9072], ["O", 0.7665, 0.5063, 0.7933], ["O", 0.753, 0.3227, 0.8407], ["Zr", 0.6631, 0.0053, 0.9342], ["O", 0.5595, 0.0958, 0.7919], ["O", 0.8335, 0.6629, 0.6643], ["O", 0.1665, 0.8292, 0.9619], ["O", 0.9966, 0.9931, 0.9626], ["O", 0.2671, 0.5853, 0.7222], ["O", 0.3515, 0.1607, 0.6653], ["Sc", 0.2094, 0.8137, 0.8173], ["O", 0.8255, 0.1613, 0.9627], ["O", 0.0156, 0.5911, 0.7235], ["O", 0.027, 0.0254, 0.666], ["Sc", 0.3105, 0.1806, 0.8724], ["O", 0.1359, 0.4333, 0.9105], ["Zr", 0.1736, 0.0125, 0.6969], ["O", 0.6655, 0.8362, 0.6634], ["Sc", 0.1239, 0.1395, 0.9323], ["O", 0.9629, 0.3419, 0.7889], ["O", 0.5987, 0.7846, 0.7248], ["O", 0.0072, 0.5279, 0.6654], ["Sc", 0.5041, 0.8265, 0.8729], ["O", 0.1603, 0.3264, 0.9616], ["Sc", 0.653, 0.9575, 0.694], ["Zr", 0.092, 0.4865, 0.7544], ["O", 0.1912, 0.2248, 0.7124], ["O", 0.8277, 0.6617, 0.9627], ["Sc", 0.1369, 0.5769, 0.8806], ["O", 0.4824, 0.1991, 0.9027], ["O", 0.7465, 0.9554, 0.782], ["O", 0.4665, 0.1787, 0.8459], ["O", 0.3589, 0.132, 0.7264], ["Sc", 0.0472, 0.8356, 0.8737], ["Sc", 0.5041, 0.3394, 0.9358], ["Sc", 0.3227, 0.9699, 0.9282], ["O", 0.3321, 0.6477, 0.9615], ["Sc", 0.8295, 0.5243, 0.6932], ["O", 0.9151, 0.8172, 0.7845], ["Sc", 0.0379, 0.7636, 0.7523], ["Zr", 0.5864, 0.3155, 0.8131], ["O", 0.6092, 0.4963, 0.838], ["O", 0.8097, 0.6577, 0.7311], ["O", 0.3142, 0.3119, 0.9127], ["O", 0.1718, 0.8457, 0.6648], ["O", 0.6664, 0.3683, 0.7194], ["O", 0.3686, 0.6293, 0.8887]]}, "definitions": "The barrier for holes is the channel's valence edge less the insulator's, and that for electrons is the insulator's conduction edge less the channel's. By our own rule, the glass's valence edge passes over one filled level for every 20 anions, which in oxides usually puts it 0.2 to 0.7 eV under the highest, and with nitrogen can put it further. Its conduction edge passes over up to as many empty levels that are spread over fewer than ten atoms.", "run_times": ["r²SCAN and HSE06 on the channel's crystal (8 atoms): 8 s on 16 vCPUs (Intel Xeon).", "melt, quench and vibrations of the glass with PET-MAD, 6 runs (108 atoms): 1,836 to 2,384 s each on 4 vCPUs (AMD EPYC).", "r²SCAN relaxation of the glass in the DFT code, 6 runs (108 atoms): 117 to 609 s each on 16 vCPUs (AMD EPYC, Intel Xeon).", "levels of the glass in the DFT code, once with HSE06 and twice with dielectric-dependent PBE0, 6 runs (108 atoms): 247 to 283 s each on 16 vCPUs (AMD EPYC).", "melt and quench of the insulator on the channel with PET-MAD, 10 runs (280 atoms): 888 to 2,321 s each on 16 vCPUs (AMD EPYC, Intel Xeon).", "r²SCAN relaxation of the stack in the DFT code, 10 runs (376 atoms): 186 to 505 s each on 16 vCPUs (AMD EPYC, Intel Xeon)."]}